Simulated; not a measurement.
{"formula": "Bi2MgZrO6", "space_group": "R3", "property": "spontaneous polarisation and its reversal", "method": {"name": "r²SCAN, by the Berry phase along a path from a relaxed non-polar structure, at 0 K", "program": "The DFT code, with our own scripts for that structure, the path, the branch and the barrier", "known_error": "In our tests on 22 ferroelectric phases, the polarisation at 0 K was typically 28% from the one measured at finite temperature and usually too high, by half or more in all five with barriers under 5 meV per atom. At worst it was 6.6 times the measured one in SrBi₂Ta₂O₉ and 3.5 times in Sn₂P₂S₆, or 1.9 and 2.3 times other published values, which we took up only after seeing those misses. No measurement tests the barrier or the field."}, "notes": ["The polarisation is the change from the reference, a non-polar structure halfway to the reversed crystal, on the one branch that the Berry phase follows over 7 points of a path from there to the crystal, which are interpolated and not relaxed. It is the charge that this route carries, and one that moves other atoms, or turns whole molecules, can give another size or the opposite sign.", "The reference was relaxed with its symmetry held, and is given with its own axes, origin and order of sites.", "The shifts of the crystal's sites run from the reference to the crystal, and are measured from the mean of the O atoms.", "The ideal field comes from the path's steepest slope of the energy against the polarisation, with the whole crystal turning over at once. Real crystals switch at far lower fields, by moving the walls between domains, if they don't break down first.", "Of two far references that were found, DFT was given only the one that a learned potential, PET-OMat, chose after relaxing each itself. No value here is the potential's.", "References were sought only in the crystal's primitive cell. An antipolar order that needs a larger cell wasn't tried, and could lie far lower, even below the crystal.", "Where a cation has a lone pair, as Pb, Bi and Sn can, r²SCAN can greatly overstate the polar distortion, as it did in PbTiO₃ and Sn₂P₂S₆.", "The values leave out spin–orbit coupling.", "The remaining notes are on the crystal's structure and ground state.", "With spin–orbit coupling a gap in r²SCAN is usually too narrow, so it needn't be nearer the real one than the gap without."], "caution": "Some of these results are doubtful; see the notes after them.", "values": {"spontaneous_polarisation_μC_per_cm2": 107, "switching_barrier_upper_bound_meV_per_atom": 152, "polar_well_depth_upper_bound_meV_per_atom": 38.8, "ideal_switching_field_upper_bound_MV_per_cm": 51.2, "its_components_along_the_axes_μC_per_cm2": {"c": 107}, "quanta_between_branches_μC_per_cm2": {"c": 168}, "shifts_along_the_polarisation_Å": {"Bi1": 1.33, "Bi2": 0.25, "Mg": 0.28, "Zr": 0.31, "O1": -0.17, "O2": 0.17}, "reference_band_gap_eV": 2.95, "reference_energy_above_the_crystal_meV_per_atom": 38.8, "reference_structure": {"space_group": "R-3", "cell": {"a": 5.781, "c": 14.145}, "sites": [["Bi", "6c", 0, 0, 0.214], ["Mg", "3a", 0, 0, 0], ["Zr", "3b", 0, 0, 0.5], ["O", "18f", 0.0253, 0.4312, 0.7615]]}}, "structure": {"cell": {"a": 5.743, "c": 14.382}, "sites": [["Bi", "3a", 0, 0, 0], ["Bi", "3a", 0, 0, 0.4965], ["Mg", "3a", 0, 0, 0.7131], ["Zr", "3a", 0, 0, 0.2148], ["O", "9b", 0.097, 0.3609, 0.7764], ["O", "9b", 0.1042, 0.7475, 0.277]], "relaxed_in": "r²SCAN", "starting_structure": "a calculated one from the Alexandria database"}, "ground_state": {"method": "r²SCAN", "program": "dft", "energy_above_hull_meV_per_atom": 48, "magnetic_order": "none"}, "notes_on_the_results": {"notes": ["Those differ slightly, which adds to the error of any difference between the runs, and can by itself fail a check.", "The path has a hump, 44% of the way from the crystal to the reference. It may be far smaller or absent on a better path, and another route could be easier. Without the hump, the barrier would be the reference's own height.", "The path has a gap at every point that was calculated.", "Another reference, in space group R-3m, lies 131 meV per atom above the crystal. Its unrelaxed path's barrier is 257 meV per atom. It gives the same polarisation.", "Another reference, in space group R32, lies 363 meV per atom above the crystal. Its unrelaxed path's barrier is 363 meV per atom. By that route the polarisation would be 61.4 μC/cm² along −c, since other atoms end in other places, and so more or less charge is carried across the crystal.", "The search went on to far references, which take a large shear, or a shift of over 1.2 Å for some atom or 0.56 Å as a root mean square. Their paths' values are printed only for comparison, since a real crystal may well not switch by so long a route.", "A far one, in space group C2/m, lies 356 meV per atom above the crystal. Its unrelaxed path's barrier is 671 meV per atom, and it carries 61.4 μC/cm².", "The remaining notes are on the crystal's structure and ground state.", "Without spin–orbit coupling, a wide gap in r²SCAN of an oxide of Bi is typically within about 10% of the measured edge of absorption."]}, "run_times": {"this_property": ["r²SCAN relaxation, 4 runs (10 atoms): from 9 s (5×5×5 k-mesh, 2 steps) to 18 s (4×4×4 k-mesh, 11 steps) on 4 vCPUs (Intel Xeon), summing to 52 s.", "r²SCAN relaxation, 3 runs (10 atoms): from 7 s (294 k-points, 2 steps) to 17 s (4×4×4 k-mesh, 15 steps) on 16 vCPUs, summing to 36 s.", "r²SCAN single point, 3 runs (10 atoms): from 9 s to 12 s (both of those: 320 k-points) on 4 vCPUs (Intel Xeon), summing to 32 s.", "r²SCAN single point with band energies, 9 runs (10 atoms): from 7 s (4×4×4 k-mesh, bands at 15 k-points) to 24 s (162 k-points, bands at 101 k-points) on 4 vCPUs (Intel Xeon), summing to 1.9 min.", "r²SCAN single point with band energies (10 atoms, 64 k-points, bands at 246 k-points): 5 s on 16 vCPUs (AMD EPYC).", "r²SCAN single point with Berry-phase polarisation, 35 runs (10 atoms): from 8 s (5×5×5 k-mesh) to 65 s (6×6×6 k-mesh) on 4 vCPUs (Intel Xeon), summing to 13 min.", "The learned potential PET-OMat, screening of polarisation-switching paths (10 atoms, 2 paths): 19 s on 4 vCPUs (Intel Xeon).", "r²SCAN single point with Berry-phase polarisation (10 atoms, 6×6×6 k-mesh): 58 s on 4 vCPUs (Intel Xeon).", "Together these used 82 vCPU-minutes."]}}